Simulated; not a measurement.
{"formula": "Sc3AsO7", "space_group": "C222_1", "property": "phonon spectrum", "method": {"name": "harmonic phonons by finite displacements in r²SCAN", "program": "Our DFT code for the forces and phonopy 4.13 for the interpolation, with our own scripts for the force constants and sums", "known_error": "In our tests of r²SCAN, 11 of 136 crystals with a measured structure had an imaginary mode, and in 7 crystals whose lowest mode was at 20i to 73i cm⁻¹, VASP's lay within 9 cm⁻¹ of it."}, "notes": ["The force constants are from frozen waves at 6 distinct wavevectors, on a superlattice that is at least 11 Å across.", "The LO–TO splitting is from Born charges and ε∞ found by perturbation theory in our DFT code with r²SCAN.", "The optical frequencies at Γ are without the shift of the longitudinal modes.", "The zone's boundary is listed only where a wave doubles the cell.", "The dispersion's lines are in the reciprocal axes of the conventional cell, and run from Γ up to the wave that doubles the primitive cell. A point with * is interpolated, which is least sure for the lowest branches, and can make a real mode imaginary. At ζ = 0 the longitudinal modes have their shift for that direction.", "A negative frequency is an imaginary one.", "Wavevectors q are in the reciprocal axes of the conventional cell. After ≡ comes the shortest equivalent one.", "The remaining notes are on the crystal's structure and ground state.", "The gap in r²SCAN is typically 20 to 30% too narrow, by our tests."], "caution": "Some of these results are doubtful; see the notes after them.", "structure": {"cell": {"a": 6.989, "b": 9.729, "c": 6.885}, "sites": [["Sc", "4a", 0.0318, 0, 0], ["Sc", "8c", 0.2326, 0.268, 0.7546], ["As", "4a", 0.5018, 0, 0], ["O", "4b", 0, 0.1285, 0.25], ["O", "4b", 0, 0.5646, 0.25], ["O", "4b", 0, 0.8576, 0.25], ["O", "8c", 0.1806, 0.3718, 0.0362], ["O", "8c", 0.1964, 0.3775, 0.4708]], "relaxed_in": "r²SCAN", "starting_structure": "a calculated one from the Alexandria database"}, "values": {"has_imaginary_modes": true, "most_imaginary_frequency_cm-1": -30, "most_imaginary_at": "q = (1, 0, 0) ≡ (0, 1, 0)", "highest_frequency_cm-1": 873, "optical_frequencies_at_gamma_cm-1": [111, 138, 141, 149, 158, 178, 188, 200, 216, 221, 233, 236, 236, 242, 248, 257, 279, 287, 290, 300, 300, 310, 319, 327, 328, 334, 335, 341, 362, 388, 390, 395, 396, 398, 415, 417, 424, 428, 432, 435, 442, 444, 467, 503, 508, 518, 540, 542, 542, 544, 574, 581, 594, 609, 645, 668, 688, 711, 726, 731, 784, 815, 872], "highest_longitudinal_frequency_at_gamma_cm-1": 873, "frequencies_at_zone_boundary_cm-1": {"q = (1, 0, 0) ≡ (0, 1, 0)": [-30, 127, 142, 145, 152, 163, 172, 178, 183, 187, 196, 200, 202, 217, 226, 228, 232, 248, 250, 265, 271, 276, 290, 306, 316, 330, 335, 335, 340, 344, 354, 357, 375, 389, 395, 396, 400, 408, 410, 415, 423, 426, 441, 451, 480, 496, 502, 502, 513, 513, 536, 558, 578, 584, 614, 619, 624, 638, 657, 688, 730, 774, 782, 799, 821, 861], "q = (1/2, 1/2, 0)": [91, 97, 108, 114, 128, 141, 155, 166, 170, 195, 207, 210, 214, 220, 227, 230, 251, 269, 275, 285, 286, 288, 291, 299, 309, 323, 324, 338, 338, 351, 359, 361, 378, 383, 390, 396, 402, 404, 408, 418, 427, 436, 460, 466, 472, 475, 483, 504, 506, 516, 560, 567, 572, 598, 609, 617, 619, 635, 662, 713, 719, 728, 791, 792, 818, 867], "q = (1/2, 1/2, 1/2)": [91, 91, 119, 119, 152, 152, 169, 169, 178, 178, 205, 205, 217, 217, 252, 252, 268, 268, 278, 278, 295, 295, 302, 302, 308, 308, 325, 325, 344, 344, 356, 356, 361, 361, 382, 382, 409, 409, 418, 418, 434, 434, 454, 454, 476, 476, 491, 491, 509, 509, 552, 552, 583, 583, 603, 603, 658, 658, 704, 704, 719, 719, 755, 755, 861, 861], "q = (1, 0, 1/2) ≡ (0, 1, 1/2)": [98, 98, 148, 148, 169, 169, 173, 173, 174, 174, 205, 205, 227, 227, 244, 244, 249, 249, 261, 261, 275, 275, 282, 282, 310, 310, 327, 327, 353, 353, 364, 364, 373, 373, 390, 390, 398, 398, 432, 432, 435, 435, 444, 444, 458, 458, 498, 498, 508, 508, 538, 538, 588, 588, 610, 610, 654, 654, 696, 696, 725, 725, 762, 762, 861, 861], "q = (0, 0, 1/2)": [119, 119, 122, 122, 137, 137, 155, 155, 194, 194, 201, 201, 225, 225, 235, 235, 256, 256, 270, 270, 272, 272, 293, 293, 305, 305, 322, 322, 339, 339, 373, 373, 399, 399, 402, 402, 414, 414, 424, 424, 428, 428, 450, 450, 478, 478, 510, 510, 527, 527, 544, 544, 572, 572, 589, 589, 671, 671, 707, 707, 715, 715, 737, 737, 863, 863]}, "dispersion_cm-1": {"(ζ, 0, 0)": {"ζ = 0": [0, 0, 0, 111, 141, 149, 154, 158, 178, 188, 200, 216, 221, 236, 236, 236, 242, 248, 257, 287, 290, 300, 300, 310, 319, 321, 328, 329, 334, 341, 342, 362, 388, 390, 395, 398, 399, 416, 417, 428, 432, 433, 442, 444, 467, 503, 507, 518, 532, 540, 541, 542, 564, 574, 594, 609, 645, 659, 678, 688, 711, 731, 783, 784, 815, 873], "ζ = 1/2*": [73, 103, 103, 119, 132, 136, 154, 179, 186, 195, 195, 199, 214, 218, 228, 236, 237, 267, 273, 284, 293, 300, 305, 315, 319, 322, 326, 336, 338, 339, 348, 360, 366, 377, 387, 396, 397, 403, 413, 414, 434, 442, 447, 459, 466, 490, 495, 500, 507, 515, 553, 570, 575, 586, 600, 610, 635, 649, 652, 698, 718, 754, 781, 795, 818, 867], "ζ = 1": [-30, 127, 142, 145, 152, 163, 172, 178, 183, 187, 196, 200, 202, 217, 226, 228, 232, 248, 250, 265, 271, 276, 290, 306, 316, 330, 335, 335, 340, 344, 354, 357, 375, 389, 395, 396, 400, 408, 410, 415, 423, 426, 441, 451, 480, 496, 502, 502, 513, 513, 536, 558, 578, 584, 614, 619, 624, 638, 657, 688, 730, 774, 782, 799, 821, 861]}, "(0, ζ, 0)": {"ζ = 0": [0, 0, 0, 111, 138, 149, 155, 158, 178, 188, 200, 216, 221, 233, 236, 236, 242, 248, 257, 279, 290, 292, 300, 310, 319, 319, 327, 334, 334, 335, 341, 381, 388, 395, 396, 398, 415, 416, 424, 428, 432, 435, 442, 443, 467, 467, 508, 518, 536, 541, 542, 544, 567, 581, 594, 609, 643, 645, 668, 688, 726, 731, 784, 790, 815, 872], "ζ = 1/2*": [45, 86, 109, 138, 150, 153, 155, 161, 183, 199, 199, 206, 217, 220, 224, 228, 233, 243, 255, 267, 269, 278, 289, 302, 307, 322, 330, 334, 343, 348, 361, 384, 384, 385, 395, 395, 412, 416, 418, 423, 434, 437, 442, 443, 460, 490, 500, 514, 518, 525, 537, 553, 575, 600, 605, 616, 619, 632, 663, 697, 715, 765, 780, 794, 818, 867], "ζ = 1": [-30, 127, 142, 145, 152, 163, 172, 178, 183, 187, 196, 200, 202, 217, 226, 228, 232, 248, 250, 265, 271, 276, 290, 306, 316, 330, 335, 335, 340, 344, 354, 357, 375, 389, 395, 396, 400, 408, 410, 415, 423, 426, 441, 451, 480, 496, 502, 502, 513, 513, 536, 558, 578, 584, 614, 619, 624, 638, 657, 688, 730, 774, 782, 799, 821, 861]}, "(0, 0, ζ)": {"ζ = 0": [0, 0, 0, 123, 138, 141, 149, 162, 178, 188, 200, 216, 221, 233, 236, 236, 242, 249, 257, 279, 287, 300, 300, 310, 310, 319, 327, 328, 335, 341, 362, 367, 388, 390, 396, 398, 415, 417, 417, 424, 432, 435, 439, 444, 467, 503, 508, 516, 540, 541, 542, 544, 574, 579, 581, 594, 645, 668, 688, 703, 711, 726, 741, 784, 832, 872], "ζ = 1/4*": [62, 67, 107, 131, 138, 143, 147, 161, 179, 190, 194, 203, 217, 232, 237, 245, 255, 266, 268, 270, 274, 278, 293, 299, 312, 314, 320, 325, 339, 352, 354, 384, 385, 392, 401, 401, 409, 418, 421, 426, 427, 434, 443, 447, 471, 490, 510, 516, 532, 535, 539, 553, 568, 578, 583, 593, 654, 682, 684, 704, 711, 728, 736, 762, 847, 870], "ζ = 1/2": [119, 119, 122, 122, 137, 137, 155, 155, 194, 194, 201, 201, 225, 225, 235, 235, 256, 256, 270, 270, 272, 272, 293, 293, 305, 305, 322, 322, 339, 339, 373, 373, 399, 399, 402, 402, 414, 414, 424, 424, 428, 428, 450, 450, 478, 478, 510, 510, 527, 527, 544, 544, 572, 572, 589, 589, 671, 671, 707, 707, 715, 715, 737, 737, 863, 863]}}, "density_of_states": {"bin_width_cm-1": 50, "percent_of_modes": [0, 2, 6, 8, 9, 10, 11, 9, 11, 6, 6, 6, 4, 4, 4, 3, 1, 2], "percent_imaginary": "<0.1"}, "mean_frequency_cm-1": null, "zero_point_energy_meV_per_atom": null, "vibrational_entropy_J_per_K_mol_atoms": null, "isochoric_heat_capacity_J_per_K_mol_atoms": null}, "ground_state": {"method": "r²SCAN", "program": "our DFT code", "energy_above_hull_meV_per_atom": 18, "magnetic_order": "none"}, "notes_on_the_results": {"notes": ["There are imaginary modes at 1 of the 6 wavevectors that were calculated. The lowest calculated mode is 30i cm⁻¹ at the zone-boundary point q = (1, 0, 0) ≡ (0, 1, 0). It has 59% of its kinetic energy on O and 41% on Sc. O moves furthest. So the crystal would distort at 0 K, unless zero-point motion prevents it. Heat can make such a structure stable, which harmonic phonons can't show.", "The sums over the modes don't count as values, since they need every mode to be real. With every imaginary mode taken as a real one of the same size, the sums over the zone give a mean frequency of 400 cm⁻¹, a zero-point energy of 74.5 meV per atom, and at 298 K an entropy of 15.9 and a heat capacity of 18.2 J/(K·mol of atoms). The lowest gap in the spectrum runs from 799 to 815 cm⁻¹."]}, "run_times": {"this_property": ["Our DFT code, r²SCAN single point (22 atoms, 4×4×4 k-mesh): 19 s on 4 vCPUs (AMD EPYC).", "Our DFT code, r²SCAN single point, 157 runs: from 8 s (22 atoms, 4×4×4 k-mesh) to 29 s (44 atoms, 32 k-points) on 16 vCPUs (AMD EPYC), summing to 49 min.", "Our DFT code, r²SCAN DFPT permittivity and Born charges with their ground state (22 atoms, 48 k-points, further k-points of its own for the field's response): 21 s on 16 vCPUs (AMD EPYC).", "phonopy, phonon spectrum and thermal properties from given force constants (22 atoms): 4 s on 4 vCPUs (AMD EPYC).", "phonopy, phonon density of states from given force constants (22 atoms): 2 s on 4 vCPUs (AMD EPYC).", "phonopy, phonon dispersion from given force constants (22 atoms): 1 s on 4 vCPUs (AMD EPYC).", "Together these used 13 vCPU-hours."]}}